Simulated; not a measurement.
{"formula": "Rb2GeSi3O9", "space_group": "P6_3/m", "property": "shifts of the vibrations at Γ with pressure", "method": {"name": "harmonic modes at Γ, from force constants by perturbation theory in r²SCAN, in cells with 2% less and more volume, with the shape and atoms relaxed", "program": "The DFT code, with our own scripts for the modes and their slopes", "known_error": "In our tests on 14 insulators without moments, half of 62 measured slopes, all under 10 cm⁻¹ per GPa, were met within 0.4, and nine in ten within 1.1."}, "notes": ["A Grüneisen parameter is −d ln ν/d ln V, and a slope is that times the frequency over the bulk modulus, both at zero pressure and 0 K.", "In our tests, two codes' Grüneisen parameters differed by up to 0.15 for lines above 170 cm⁻¹, and mostly by up to 0.4 for those from 90 to 150, and none under 90 was compared. For a line near 90 cm⁻¹ that pressure softens fast, they were −5.9 and −4.4.", "Polar modes are taken at their transverse frequencies.", "The remaining notes are on the crystal's structure and ground state.", "The gap in r²SCAN is typically 20 to 30% too narrow, by our tests."], "values": {"highest_mode_slope_cm-1_per_GPa": 6.0, "highest_mode_gruneisen_parameter": 0.47, "least_gruneisen_parameter_of_modes_from_50_cm-1": -0.37, "modes": [{"frequency_cm-1": 79, "symmetry": "E2u", "allowed_in": "neither Raman nor infrared", "gruneisen_parameter": 4.0, "slope_cm-1_per_GPa": 3.4, "kinetic_energy_and_motion": "Rb 97%"}, {"frequency_cm-1": 83, "symmetry": "Bg", "allowed_in": "neither Raman nor infrared", "gruneisen_parameter": 1.4, "slope_cm-1_per_GPa": 1.3, "kinetic_energy_and_motion": "Rb 98%"}, {"frequency_cm-1": 87, "symmetry": "E1g", "allowed_in": "Raman", "gruneisen_parameter": 1.7, "slope_cm-1_per_GPa": 1.6, "kinetic_energy_and_motion": "Rb 68%, O 27%"}, {"frequency_cm-1": 92, "symmetry": "E2g", "allowed_in": "Raman", "gruneisen_parameter": 3.1, "slope_cm-1_per_GPa": 3.1, "kinetic_energy_and_motion": "Rb 94%"}, {"frequency_cm-1": 99, "symmetry": "Ag", "allowed_in": "Raman", "gruneisen_parameter": 0.9, "slope_cm-1_per_GPa": 0.9, "kinetic_energy_and_motion": "Rb 98%"}, {"frequency_cm-1": 105, "symmetry": "Bu", "allowed_in": "neither Raman nor infrared", "gruneisen_parameter": 0.9, "slope_cm-1_per_GPa": 1.1, "kinetic_energy_and_motion": "Rb 98%"}, {"frequency_cm-1": 106, "symmetry": "Au", "allowed_in": "infrared", "gruneisen_parameter": 1.8, "slope_cm-1_per_GPa": 2.1, "kinetic_energy_and_motion": "Rb 63%, O 17%"}, {"frequency_cm-1": 108, "symmetry": "E1g", "allowed_in": "Raman", "gruneisen_parameter": 2.4, "slope_cm-1_per_GPa": 2.8, "kinetic_energy_and_motion": "O 59%, Rb 32%; turns Si₃O₉ groups"}, {"frequency_cm-1": 109, "symmetry": "E1u", "allowed_in": "infrared", "gruneisen_parameter": 4.5, "slope_cm-1_per_GPa": 5.3, "kinetic_energy_and_motion": "Rb 64%, O 18%"}, {"frequency_cm-1": 155, "symmetry": "Bg", "allowed_in": "neither Raman nor infrared", "gruneisen_parameter": 0.0, "slope_cm-1_per_GPa": 0.0, "kinetic_energy_and_motion": "O 88%; bends Si₃O₉ groups"}, {"frequency_cm-1": 165, "symmetry": "E2u", "allowed_in": "neither Raman nor infrared", "gruneisen_parameter": 0.5, "slope_cm-1_per_GPa": 0.8, "kinetic_energy_and_motion": "O 53%, Ge 44%"}, {"frequency_cm-1": 169, "symmetry": "E2g", "allowed_in": "Raman", "gruneisen_parameter": 1.4, "slope_cm-1_per_GPa": 2.6, "kinetic_energy_and_motion": "O 58%, Si 36%; shifts Si₃O₉ groups"}, {"frequency_cm-1": 181, "symmetry": "Ag", "allowed_in": "Raman", "gruneisen_parameter": 3.18, "slope_cm-1_per_GPa": 6.2, "kinetic_energy_and_motion": "O 74%, Si 25%; turns Si₃O₉ groups"}, {"frequency_cm-1": 225, "symmetry": "Au", "allowed_in": "infrared", "gruneisen_parameter": 0.2, "slope_cm-1_per_GPa": 0.5, "kinetic_energy_and_motion": "O 90%; bends Si₃O₉ groups"}, {"frequency_cm-1": 226, "symmetry": "Bu", "allowed_in": "neither Raman nor infrared", "gruneisen_parameter": 1.31, "slope_cm-1_per_GPa": 3.2, "kinetic_energy_and_motion": "O 57%, Si 30%; turns Si₃O₉ groups"}, {"frequency_cm-1": 229, "symmetry": "E2u", "allowed_in": "neither Raman nor infrared", "gruneisen_parameter": 0.68, "slope_cm-1_per_GPa": 1.7, "kinetic_energy_and_motion": "O 85%; bends Si₃O₉ groups"}, {"frequency_cm-1": 241, "symmetry": "E1g", "allowed_in": "Raman", "gruneisen_parameter": 0.18, "slope_cm-1_per_GPa": 0.5, "kinetic_energy_and_motion": "O 99%; bends Si₃O₉ groups"}, {"frequency_cm-1": 245, "symmetry": "E1u", "allowed_in": "infrared", "gruneisen_parameter": 0.18, "slope_cm-1_per_GPa": 0.5, "kinetic_energy_and_motion": "O 55%, Ge 27%, Si 18%; bends Si₃O₉ groups"}, {"frequency_cm-1": 250, "symmetry": "E2u", "allowed_in": "neither Raman nor infrared", "gruneisen_parameter": 0.27, "slope_cm-1_per_GPa": 0.7, "kinetic_energy_and_motion": "O 64%, Si 23%; turns Si₃O₉ groups"}, {"frequency_cm-1": 291, "symmetry": "Bg", "allowed_in": "neither Raman nor infrared", "gruneisen_parameter": 0.82, "slope_cm-1_per_GPa": 2.6, "kinetic_energy_and_motion": "O 78%, Si 22%; shifts Si₃O₉ groups"}, {"frequency_cm-1": 294, "symmetry": "E2g", "allowed_in": "Raman", "gruneisen_parameter": 0.29, "slope_cm-1_per_GPa": 0.9, "kinetic_energy_and_motion": "O 88%; bends Si₃O₉ groups"}, {"frequency_cm-1": 300, "symmetry": "Bu", "allowed_in": "neither Raman nor infrared", "gruneisen_parameter": 0.93, "slope_cm-1_per_GPa": 3.0, "kinetic_energy_and_motion": "Ge 75%"}, {"frequency_cm-1": 307, "symmetry": "Au", "allowed_in": "infrared", "gruneisen_parameter": 0.7, "slope_cm-1_per_GPa": 2.3, "kinetic_energy_and_motion": "Ge 55%, O 45%"}, {"frequency_cm-1": 351, "symmetry": "E1u", "allowed_in": "infrared", "gruneisen_parameter": 0.42, "slope_cm-1_per_GPa": 1.6, "kinetic_energy_and_motion": "O 65%, Ge 25%; bends Si₃O₉ groups"}, {"frequency_cm-1": 362, "symmetry": "Ag", "allowed_in": "Raman", "gruneisen_parameter": -0.37, "slope_cm-1_per_GPa": -1.4, "kinetic_energy_and_motion": "O 54%, Si 46%; bends Si₃O₉ groups"}, {"frequency_cm-1": 372, "symmetry": "Bu", "allowed_in": "neither Raman nor infrared", "gruneisen_parameter": -0.18, "slope_cm-1_per_GPa": -0.7, "kinetic_energy_and_motion": "O 67%, Si 31%; bends Si₃O₉ groups"}, {"frequency_cm-1": 372, "symmetry": "Bg", "allowed_in": "neither Raman nor infrared", "gruneisen_parameter": 1.27, "slope_cm-1_per_GPa": 5.1, "kinetic_energy_and_motion": "O 98%; bends Si₃O₉ groups"}, {"frequency_cm-1": 385, "symmetry": "E2u", "allowed_in": "neither Raman nor infrared", "gruneisen_parameter": 0.89, "slope_cm-1_per_GPa": 3.7, "kinetic_energy_and_motion": "O 82%; bends Si₃O₉ groups"}, {"frequency_cm-1": 390, "symmetry": "Au", "allowed_in": "infrared", "gruneisen_parameter": 1.43, "slope_cm-1_per_GPa": 6.0, "kinetic_energy_and_motion": "O 98%; bends Si₃O₉ groups"}, {"frequency_cm-1": 399, "symmetry": "E1u", "allowed_in": "infrared", "gruneisen_parameter": 0.23, "slope_cm-1_per_GPa": 1.0, "kinetic_energy_and_motion": "O 79%, Si 16%; bends Si₃O₉ groups"}, {"frequency_cm-1": 402, "symmetry": "E1g", "allowed_in": "Raman", "gruneisen_parameter": 0.96, "slope_cm-1_per_GPa": 4.2, "kinetic_energy_and_motion": "O 89%; bends Si₃O₉ groups"}, {"frequency_cm-1": 402, "symmetry": "E2g", "allowed_in": "Raman", "gruneisen_parameter": 0.11, "slope_cm-1_per_GPa": 0.5, "kinetic_energy_and_motion": "O 57%, Si 43%; bends Si₃O₉ groups"}, {"frequency_cm-1": 430, "symmetry": "E2g", "allowed_in": "Raman", "gruneisen_parameter": 1.07, "slope_cm-1_per_GPa": 5.0, "kinetic_energy_and_motion": "O 97%; bends Si₃O₉ groups"}, {"frequency_cm-1": 447, "symmetry": "E1u", "allowed_in": "infrared", "gruneisen_parameter": 1.14, "slope_cm-1_per_GPa": 5.5, "kinetic_energy_and_motion": "O 56%, Si 26%, Ge 18%; bends Si₃O₉ groups"}, {"frequency_cm-1": 499, "symmetry": "Bu", "allowed_in": "neither Raman nor infrared", "gruneisen_parameter": 0.91, "slope_cm-1_per_GPa": 4.9, "kinetic_energy_and_motion": "O 83%, Si 17%; bends Si₃O₉ groups"}, {"frequency_cm-1": 501, "symmetry": "Ag", "allowed_in": "Raman", "gruneisen_parameter": 0.94, "slope_cm-1_per_GPa": 5.1, "kinetic_energy_and_motion": "O 85%, Si 15%; bends Si₃O₉ groups"}, {"frequency_cm-1": 511, "symmetry": "E1g", "allowed_in": "Raman", "gruneisen_parameter": 0.55, "slope_cm-1_per_GPa": 3.0, "kinetic_energy_and_motion": "O 68%, Si 32%; bends Si₃O₉ groups"}, {"frequency_cm-1": 549, "symmetry": "E2u", "allowed_in": "neither Raman nor infrared", "gruneisen_parameter": 0.78, "slope_cm-1_per_GPa": 4.6, "kinetic_energy_and_motion": "O 53%, Si 33%; bends Si₃O₉ groups"}, {"frequency_cm-1": 561, "symmetry": "Ag", "allowed_in": "Raman", "gruneisen_parameter": 0.12, "slope_cm-1_per_GPa": 0.8, "kinetic_energy_and_motion": "O 93%; bends Si₃O₉ groups"}, {"frequency_cm-1": 566, "symmetry": "Bu", "allowed_in": "neither Raman nor infrared", "gruneisen_parameter": 0.17, "slope_cm-1_per_GPa": 1.0, "kinetic_energy_and_motion": "O 94%; bends Si₃O₉ groups"}, {"frequency_cm-1": 580, "symmetry": "Au", "allowed_in": "infrared", "gruneisen_parameter": 0.6, "slope_cm-1_per_GPa": 3.7, "kinetic_energy_and_motion": "O 61%, Si 29%; bends Si₃O₉ groups"}, {"frequency_cm-1": 597, "symmetry": "Bg", "allowed_in": "neither Raman nor infrared", "gruneisen_parameter": 0.55, "slope_cm-1_per_GPa": 3.5, "kinetic_energy_and_motion": "O 71%, Si 29%; bends Si₃O₉ groups"}, {"frequency_cm-1": 627, "symmetry": "Ag", "allowed_in": "Raman", "gruneisen_parameter": 0.52, "slope_cm-1_per_GPa": 3.5, "kinetic_energy_and_motion": "Si 65%, O 35%; stretches Si–O symmetrically"}, {"frequency_cm-1": 635, "symmetry": "Bu", "allowed_in": "neither Raman nor infrared", "gruneisen_parameter": 0.55, "slope_cm-1_per_GPa": 3.8, "kinetic_energy_and_motion": "Si 60%, O 32%; stretches Si–O symmetrically"}, {"frequency_cm-1": 718, "symmetry": "E2g", "allowed_in": "Raman", "gruneisen_parameter": 0.52, "slope_cm-1_per_GPa": 4.1, "kinetic_energy_and_motion": "Si 62%, O 38%; stretches Si–O"}, {"frequency_cm-1": 721, "symmetry": "E1u", "allowed_in": "infrared", "gruneisen_parameter": 0.54, "slope_cm-1_per_GPa": 4.2, "kinetic_energy_and_motion": "Si 65%, O 35%; stretches Si–O"}, {"frequency_cm-1": 923, "symmetry": "E2g", "allowed_in": "Raman", "gruneisen_parameter": 0.62, "slope_cm-1_per_GPa": 6.2, "kinetic_energy_and_motion": "O 70%, Si 30%; stretches Si–O"}, {"frequency_cm-1": 928, "symmetry": "Bu", "allowed_in": "neither Raman nor infrared", "gruneisen_parameter": 0.7, "slope_cm-1_per_GPa": 7.0, "kinetic_energy_and_motion": "O 81%, Si 19%; stretches Si–O antisymmetrically"}, {"frequency_cm-1": 930, "symmetry": "Ag", "allowed_in": "Raman", "gruneisen_parameter": 0.71, "slope_cm-1_per_GPa": 7.2, "kinetic_energy_and_motion": "O 81%, Si 19%; stretches Si–O antisymmetrically"}, {"frequency_cm-1": 963, "symmetry": "E1u", "allowed_in": "infrared", "gruneisen_parameter": 0.61, "slope_cm-1_per_GPa": 6.4, "kinetic_energy_and_motion": "O 72%, Si 28%; stretches Si–O"}, {"frequency_cm-1": 993, "symmetry": "E1g", "allowed_in": "Raman", "gruneisen_parameter": 0.63, "slope_cm-1_per_GPa": 6.8, "kinetic_energy_and_motion": "O 58%, Si 42%; stretches Si–O antisymmetrically"}, {"frequency_cm-1": 1008, "symmetry": "E2g", "allowed_in": "Raman", "gruneisen_parameter": 0.51, "slope_cm-1_per_GPa": 5.5, "kinetic_energy_and_motion": "O 89%; stretches Si–O"}, {"frequency_cm-1": 1013, "symmetry": "E1u", "allowed_in": "infrared", "gruneisen_parameter": 0.51, "slope_cm-1_per_GPa": 5.6, "kinetic_energy_and_motion": "O 90%; stretches Si–O"}, {"frequency_cm-1": 1024, "symmetry": "Au", "allowed_in": "infrared", "gruneisen_parameter": 0.54, "slope_cm-1_per_GPa": 6.0, "kinetic_energy_and_motion": "O 58%, Si 42%; stretches Si–O antisymmetrically"}, {"frequency_cm-1": 1032, "symmetry": "Bu", "allowed_in": "neither Raman nor infrared", "gruneisen_parameter": 0.5, "slope_cm-1_per_GPa": 5.5, "kinetic_energy_and_motion": "O 73%, Si 26%; stretches Si–O"}, {"frequency_cm-1": 1042, "symmetry": "E2u", "allowed_in": "neither Raman nor infrared", "gruneisen_parameter": 0.59, "slope_cm-1_per_GPa": 6.7, "kinetic_energy_and_motion": "O 63%, Si 37%; stretches Si–O antisymmetrically"}, {"frequency_cm-1": 1081, "symmetry": "Ag", "allowed_in": "Raman", "gruneisen_parameter": 0.48, "slope_cm-1_per_GPa": 5.6, "kinetic_energy_and_motion": "O 77%, Si 23%; stretches Si–O symmetrically"}, {"frequency_cm-1": 1181, "symmetry": "Bg", "allowed_in": "neither Raman nor infrared", "gruneisen_parameter": 0.47, "slope_cm-1_per_GPa": 6.0, "kinetic_energy_and_motion": "O 63%, Si 37%; stretches Si–O antisymmetrically"}], "bulk_modulus_GPa": 93, "percent_change_of_axes_for_1_percent_of_volume": {"a": 0.4, "c": 0.19}}, "structure": {"cell": {"a": 6.828, "c": 9.753}, "sites": [["Rb", "4f", "1/3", "2/3", 0.0595], ["Ge", "2b", 0, 0, 0], ["Si", "6h", 0.3728, 0.1392, 0.25], ["O", "6h", 0.4988, 0.4175, 0.25], ["O", "12i", 0.034, 0.7919, 0.6092]], "relaxed_in": "r²SCAN", "starting_structure": "a calculated one from the Materials Cloud three-dimensional crystals database, as copied in the data set Massive Atomic Diversity"}, "ground_state": {"method": "r²SCAN", "program": "dft", "energy_above_hull_meV_per_atom": 0, "magnetic_order": "none"}, "notes_on_the_results": {"notes": ["A separate calculation of its harmonic spectrum, by frozen waves, found no imaginary mode at its own wavevectors."]}, "run_times": {"this_property": ["r²SCAN relaxation in a fixed cell, 5 runs (30 atoms, 144 k-points): from 13 s (1 step) to 28 s (5 steps) on 16 vCPUs (AMD EPYC), summing to 1.8 min.", "r²SCAN DFPT Γ-point phonons with their ground state, 3 runs (30 atoms, 48 k-points): 74 s to 2.0 min each on 16 vCPUs (Intel Xeon), summing to 4.7 min.", "Together these used 1.7 vCPU-hours."]}}